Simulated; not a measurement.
{"material": "amorphous Ge₄₄Sb₁₇Se₃₉", "nominal_atomic_percent": {"Ge": 44.0, "Sb": 17.0, "Se": 39.0}, "how_its_cells_were_made": "A learned potential (a NEP) cooled 6 melts of about 100 atoms (starting temperature 1200 K) at 0.7 K/ps, under 0.3 GPa, and another, PET-MAD, annealed them. VASP, in r²SCAN+rVV10 without spin, then relaxed each glass's atoms and volume at 0 K. The melts were cooled under a load, which was chosen to bring six trial glasses near their measured densities. So fast a quench leaves more disorder than a real glass has, and the composition may really crystallise or unmix.", "cell": "Number 1 of 6. One cell's values scatter about the glass's.", "atoms_in_the_cell": {"Ge": 43, "Sb": 16, "Se": 38}, "structure": {"method": "A learned potential's quench, last relaxed in r²SCAN+rVV10 by our DFT code.", "cubic_cell_side_angstrom": 13.76, "positions_angstrom": {"Ge": [[0.55, 12.47, 9.95], [11.27, 6.5, 13.02], [10.65, 2.41, 10.67], [5.08, 5.28, 0.46], [0.42, 10.43, 3.21], [7.82, 10.01, 8.16], [3.75, 7.56, 3.66], [0.68, 4.32, 7.58], [2.73, 13.33, 6.97], [5.22, 2.06, 8.26], [6.98, 8.33, 6.53], [13.13, 0.98, 3.02], [12.63, 4.79, 4.47], [4.52, 8.01, 7.23], [2.97, 9.73, 10.79], [1.48, 0.19, 2.05], [9.16, 4.25, 11.63], [10.14, 8.3, 6.43], [0.47, 3.72, 0.76], [11.76, 10.99, 3.83], [10.26, 6.23, 8.05], [13.75, 6.95, 5.51], [9.33, 12.66, 9.19], [0.87, 11.8, 7.62], [4.37, 11.26, 13.7], [1.47, 9.36, 7.92], [6.86, 6.98, 10.25], [3.6, 0.52, 3.2], [7.05, 8.46, 2.16], [13.25, 1.03, 5.48], [8.27, 12.29, 0.27], [8.47, 10.47, 1.98], [3.2, 6.32, 1.65], [1.48, 1.57, 0.03], [13.23, 0.7, 12.67], [5.94, 1.19, 13.54], [12.57, 3.23, 6.4], [7.62, 7.21, 4.32], [12.16, 12.39, 13.57], [4.5, 13.23, 5.26], [3.77, 4.27, 8.27], [7.54, 2.79, 9.11], [2.32, 8.08, 5.69]], "Sb": [[9.26, 5.1, 0.44], [3.53, 1.95, 12.17], [0.12, 5.62, 12.67], [10.44, 9.06, 12.86], [13.12, 10.07, 12.6], [4.76, 9.78, 2.52], [5.79, 10.87, 5.02], [7.14, 7.01, 13.58], [10.26, 3.49, 7.77], [7.66, 0.55, 3.47], [8.51, 11.64, 4.39], [1.51, 7.82, 0.26], [12.08, 3.31, 2.23], [4.16, 3.11, 3.66], [8.74, 3.91, 5.35], [12.31, 12.47, 6.38]], "Se": [[2.32, 11.95, 11.54], [10.0, 12.3, 12.42], [1.81, 1.49, 5.82], [12.43, 8.96, 5.74], [13.65, 0.94, 10.33], [2.15, 10.49, 4.91], [10.66, 9.48, 1.73], [7.23, 12.28, 7.79], [1.98, 4.45, 2.59], [1.13, 8.4, 10.19], [8.6, 0.75, 1.09], [6.84, 3.95, 11.16], [5.86, 3.3, 1.63], [1.81, 3.71, 9.56], [8.51, 0.98, 10.48], [10.22, 9.93, 8.23], [5.44, 6.08, 4.49], [1.41, 11.63, 1.35], [13.36, 6.43, 7.89], [10.72, 0.31, 7.71], [3.86, 10.12, 8.49], [3.72, 0.36, 8.98], [5.17, 13.36, 1.62], [4.38, 8.84, 12.41], [3.62, 4.54, 12.42], [4.36, 6.53, 9.17], [10.02, 6.4, 10.67], [11.58, 13.07, 2.17], [9.8, 1.76, 4.37], [7.67, 6.33, 7.89], [12.36, 11.21, 10.43], [2.63, 4.91, 6.22], [6.97, 9.44, 10.27], [11.48, 2.26, 13.05], [0.12, 8.12, 2.5], [6.43, 12.2, 12.5], [10.39, 5.72, 4.43], [5.77, 1.5, 5.94]]}}, "density": {"method": "The volume that VASP's r²SCAN+rVV10 gave after the learned potential's quench.", "known_error": "It was about 4% under the measured density in 32 chalcogenide glasses and films.", "g_per_cm3": 5.14}, "thermal_conductivity": {"method": "Calculated by the harmonic theory of Allen and Feldman, in r²SCAN+rVV10 without spin, by our plane-wave PAW DFT code. That relaxed the cell's atoms again at its volume, to 0.003 eV/Å, and found its force constants by perturbation theory, at 300 eV and Γ. They were interpolated to 4×4×4 wavevectors. The long-ranged forces of the Born charges are left out in this cell, where the filled and empty levels at that k-point, which may be a defect's, lie within 0.5 eV, and the levels there are smeared by 0.05 eV. A mode's diffusivity sums its couplings to the others by the heat flux, and we gave that sum's delta function a Gaussian's standard deviation of 0.42 meV, which is four spacings of the lower half of the modes. The modes have Bose–Einstein statistics, and the structure is frozen at every temperature. Anharmonicity, the long free paths of sound waves, any electrons' heat and a film's interfaces are left out.", "known_error": "It usually reads low, and it failed its check on changes. For about 35 chalcogenide glasses and films at room temperature, it gave a median of about 0.75 of the measured value, and 0.6 to 1.15 for eight in ten. Most bulk selenides read about 0.7, as did Ge₂Sb₂Te₅, the best-measured film, while one laboratory's films and two Te-rich glasses mostly read high. It followed the changes among bulk Ge–Ga–Se glasses, but among like tellurides it did worse than assuming none. Other temperatures are unchecked, and many such glasses soften or crystallise below 600 K.", "at_300_k_w_per_m_k": 0.202, "along_x_y_and_z_at_300_k_w_per_m_k": [0.203, 0.227, 0.178], "by_temperature_w_per_m_k": {"100 K": 0.182, "150 K": 0.194, "200 K": 0.199, "250 K": 0.201, "300 K": 0.202, "400 K": 0.204, "500 K": 0.204, "600 K": 0.205}}, "run_times": ["r²SCAN+rVV10 relaxation, perturbation theory and Allen–Feldman sums in our DFT code (97 atoms): 791 s on 16 vCPUs (AMD EPYC)."]}